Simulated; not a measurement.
{"formula": "Rb2NaAgBr4", "space_group": "Imma", "property": "effective masses", "method": {"name": "r²SCAN+rVV10 without spin–orbit coupling or phonons, as the bare bands' conductivity masses, averaged over each edge's carriers at 300 K", "program": "The DFT code and BoltzTraP2 26.3.1", "known_error": "In our tests against HSE06 with spin–orbit coupling, r²SCAN's mean masses were 8% off for the electrons of 12 semiconductors and 13% off for the holes of nine, which were mostly too light."}, "notes": ["A carrier's mass is the harmonic mean over directions.", "The distance to the next band is the least at one k-point, among the states within 0.1 eV of the edge.", "Coordinates of k are in the reciprocal axes of the conventional cell.", "The remaining notes are on the crystal's structure and ground state.", "r²SCAN+rVV10 puts Cu's and Ag's filled d levels too high, so such a compound's gap is typically 1 to 2 eV too narrow, and can close."], "structure": {"cell": {"a": 8.857, "b": 8.957, "c": 12.614}, "sites": [["Rb", "4a", 0, 0, 0], ["Rb", "4c", 0.25, 0.25, 0.25], ["Na", "4d", 0.25, 0.25, 0.75], ["Ag", "4b", 0, 0, 0.5], ["Br", "8h", 0, 0.0263, 0.734], ["Br", "8i", 0.2177, 0.25, 0.5126]], "relaxed_in": "r²SCAN+rVV10", "starting_structure": "a calculated one from the Alexandria database"}, "values": {"electron_mass_mₑ": 0.35, "electron_masses_by_direction_mₑ": {"along b": 0.33, "along c": 0.35, "along a": 0.36}, "electron_density_of_states_mass_mₑ": 0.34, "effective_density_of_conduction_states_at_300_K_per_cm3": 5e+18, "conduction_bottom_at": "Γ", "distance_to_the_next_conduction_band_eV": 1.35, "hole_mass_mₑ": 2.3, "hole_masses_by_direction_mₑ": {"along b": 1.0, "along a": 3.6, "along c": 21}, "hole_density_of_states_mass_mₑ": 4.4, "effective_density_of_valence_states_at_300_K_per_cm3": 2.3e+20, "valence_top_at": "zone-boundary point k = (0.5, 0, 0.5)", "distance_to_the_next_valence_band_eV": 0.03}, "ground_state": {"method": "r²SCAN+rVV10", "program": "dft", "energy_above_hull_meV_per_atom": 55, "magnetic_order": "none"}, "notes_on_the_results": {"notes": ["The remaining notes are on the crystal's structure and ground state.", "The crystal's relaxation began in space group C2/c with 16 atoms in the primitive cell, and ended within 0.03 Å of the higher symmetry of space group Imma."]}, "run_times": {"this_property": ["r²SCAN+rVV10 single point with band energies, 6 runs (16 atoms, 3×3×3 k-mesh): from 14 s (bands at 31 k-points) to 48 s (bands at 184 k-points) on 16 vCPUs (Intel Xeon), summing to 3.4 min.", "BoltzTraP2, band interpolation and Boltzmann transport (16 atoms, 5 bands, 463 irreducible k-points): 9 s on 4 vCPUs (AMD EPYC).", "Together these used 54 vCPU-minutes."]}}